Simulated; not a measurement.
{"formula": "Ac6UO12", "space_group": "R-3", "property": "effective masses", "method": {"name": "r²SCAN without spin–orbit coupling or phonons, as the bare bands' conductivity masses, averaged over each edge's carriers at 300 K", "program": "The DFT code and BoltzTraP2 26.3.1"}, "notes": ["A carrier's mass is the harmonic mean over directions.", "The distance to the next band is the least at one k-point, among the states within 0.1 eV of the edge.", "A density-of-states mass gives the effective density of states at 300 K, and can lie under the conductivity mass where a band isn't parabolic.", "Values are capped at 50 mₑ. A heavier mass is only rough, and the interpolation's noise can make it far too light.", "In reality an actinide's 5f bands are much changed by spin–orbit coupling and by correlation, which are left out, so the figures for any edge that is made of them are only a rough guide.", "Coordinates of k are in the reciprocal axes of the conventional cell.", "The remaining notes are on the crystal's structure and ground state.", "Where empty 5f levels set the gap, that in r²SCAN can be far narrower than a hybrid functional's, and we haven't tested it against measurement.", "With spin–orbit coupling a gap in r²SCAN is usually too narrow, so it needn't be nearer the real one than the gap without."], "caution": "Some of these results are doubtful; see the notes after them.", "structure": {"cell": {"a": 10.814, "c": 10.315}, "sites": [["Ac", "18f", 0.0455, 0.2533, 0.6486], ["U", "3a", 0, 0, 0], ["O", "18f", 0.0376, 0.2269, 0.4041], ["O", "18f", 0.0403, 0.1842, 0.8957]], "relaxed_in": "r²SCAN", "starting_structure": "a calculated one from the Alexandria database"}, "values": {"electron_mass_mₑ": "over 50", "electron_masses_by_direction_mₑ": {"in the ab plane": "over 50", "along c": "over 50"}, "electron_density_of_states_mass_mₑ": 25, "effective_density_of_conduction_states_at_300_K_per_cm3": 3.1e+21, "conduction_bottom_at": "zone-boundary point k = (0, 1, 0.5)", "distance_to_the_next_conduction_band_eV": 0.69, "hole_mass_mₑ": 6.4, "hole_masses_by_direction_mₑ": {"in the ab plane": 4.8, "along c": 20}, "hole_density_of_states_mass_mₑ": 18, "effective_density_of_valence_states_at_300_K_per_cm3": 1.9e+21, "valence_top_at": "near k = (0.27, 0.42, 0.34)", "distance_to_the_next_valence_band_eV": 0.0}, "ground_state": {"method": "r²SCAN", "program": "dft", "energy_above_hull_meV_per_atom": 0, "magnetic_order": "none"}, "notes_on_the_results": {"notes": ["Electrons, whose edge lies at the zone-boundary point k = (0, 1, 0.5): 320 mₑ in the ab plane and 340 along c, with a harmonic mean of 320. Their density-of-states mass, with all bands and valleys, is 24.6 mₑ. At the edge's own wavevector, the next band lies 0.72 eV higher. Among the states within 0.1 eV of the edge, that vertical distance falls to about 0.69 eV."], "on_the_method": {"known_error": "We have no test on bands as narrow as its electrons' and holes', whose masses depend strongly on the functional, and whose real carriers often hop as small polarons."}}, "run_times": {"this_property": ["r²SCAN single point with band energies, 5 runs (19 atoms, 54 k-points): from 22 s (bands at 32 k-points) to 2.2 min (bands at 320 k-points) on 16 vCPUs (Intel Xeon), summing to 5.8 min.", "r²SCAN single point with band energies (19 atoms, 54 k-points, bands at 1 k-point): 81 s on 4 vCPUs (Intel Xeon).", "BoltzTraP2, band interpolation and Boltzmann transport (19 atoms, 8 bands, 483 irreducible k-points): 5 s on 4 vCPUs (AMD EPYC).", "Together these used 99 vCPU-minutes."]}}